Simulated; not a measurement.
{"title": "On CdF₂(111), one Cd atom takes 2 CO", "sort": "ligand addition", "process": "A model of a step in thermal atomic layer etching. Materials and reagents are varied systematically, so this pair needn't be a known or workable etch.", "surface": "CdF₂(111). The reacting atom is one of the top Cd atoms, chosen for its low coordination. It starts with 7 F as neighbours, of which no F is terminal.", "notation": "Each energy is that of its equation's right side less the left, so it's negative where energy is released. What isn't in square brackets is a gas.", "series": [{"series": "On fluorides and fluorinated surfaces, a metal atom takes 2 CO", "what_changes": "the surface", "here": "CdF₂(111)"}, {"series": "On the (111) face of a fluorite difluoride, a metal atom takes 2 CO", "what_changes": "the compound", "here": "CdF₂"}, {"series": "On CdF₂(111), one Cd atom takes 2 of a neutral base", "what_changes": "the ligand", "here": "CO"}, {"series": "On CdF₂(111), one Cd atom takes one CO after another", "what_changes": "their number", "here": 2}], "method": {"slab": "The slab was cut from the crystal, at r²SCAN+rVV10's lattice, as a stoichiometric and nonpolar one whose ending the learned potential PET-MAD chose. Both its sides were relaxed in r²SCAN+rVV10 before its lowest atoms were held. For this record DFT relaxed all but the 24 held atoms of the slab's 108 (Cd₃₆F₇₂), in a periodic cell of 13.14 by 13.14 Å at 60° (1.50 nm²) that is 27.5 Å high.", "dft": "Plane-wave PAW DFT in our DFT code, with a cutoff of 570 eV (around which the plane waves fade out), the Γ point alone, Gaussian smearing of 0.02 eV and a dipole correction. Each gas is one molecule in a box, at the same cutoff. Structures were converged on r²SCAN+rVV10's own forces, to 0.03 eV/Å unless a doubt says otherwise, by our optimiser, in which a learned potential only chooses the next point. Each energy is then a single point with a search for lower electronic states, magnetic ones included. The values in HSE06-D3(BJ), rev-vdW-DF2, RPBE and ωB97M-V are such single points on r²SCAN+rVV10's structures, and not those methods' own minima or saddles. RPBE has no dispersion term, so can put a state that dispersion binds, as it does a large adsorbed molecule, far too high. The values on a finer k-mesh are single points on the same structures.", "search": "Each changed surface was searched with the potential PET-MAD-S 1.6, learned from r²SCAN without spin, with D3(BJ) added, in 144 to 528 relaxations from random starts, short hot dynamics, ligands placed anew and hops of anions. Only forms in which every ligand is whole and bonded to the reacting atom, and no other metal atom has moved by over 1.6 Å, were counted. Those counts include a deeper search, from new starts and with more moves of anions, for the surface with 2 CO on its Cd atom and the surface without its Cd atom and 2 F. The vacancy was also searched without the limit on moves, which gained 0.1 eV at most. Molecules' shapes and spins were searched with the learned potential OrbMol-v2. DFT relaxed the lowest one or few of each, and its own lowest is given. A lower form may exist.", "crystal": "The bulk crystal is CdF₂ in the space group Fm-3m, relaxed in r²SCAN+rVV10, with a 7×7×7 mesh of k-points."}, "known_errors": ["This sort of step hasn't been checked against measurements on surfaces.", "A search with twice the effort and another seed led DFT to a form of one of the changed surfaces over 0.1 eV lower in 11 of 46 repeated cases (by up to 1.33 eV). Those repeats were made without any deeper search. On halides, slabs with 1.5 to 2.1 times the atoms changed 12 cases' energies by 0.076 eV on average (2.1% of their mean size), and by at most 0.22. VASP, on the same structures and where it found the same total moments, changed 26 cases' energies by 0.035 eV on average (1.3% of their mean size), and by at most 0.18. A finer k-mesh changed 24 cases' energies by 0.007 eV on average (0.2% of their mean size), and by at most 0.08.", "With two or more ligands on the atom, one search alone can miss a far lower form. ", "Molecules and crystals passed our check of the changes between like cases, against measured or tabulated enthalpies, which include the vibrations that these energies lack. r²SCAN+rVV10's mean errors, with their shares of the enthalpies' mean size, were 0.17 eV (5%) for 19 sublimations of halides, 0.10 eV (9%) for 13 gaseous dimers and adducts, 0.31 eV (33%) for 9 gas reactions that each exchange two to four F for Cl (half of it from InF₃ alone) and 0.33 eV (35%) for 4 reactions that form gaseous acetylacetonates. In the first two groups its values mostly lie above the enthalpies. On r²SCAN+rVV10's structures the four shares were 4, 8, 50 and 52% in HSE06-D3(BJ); 11, 10, 39 and 46% in rev-vdW-DF2; 43, 42, 41 and 53% in RPBE; 4, 5, 35 and 24% in ωB97M-V.", "Energies are electronic ones, extrapolated to no smearing, with no zero-point, thermal or entropy terms and no spin–orbit coupling. They hold for this slab and coverage, and the slab's size wasn't varied for this case.", "These are differences between minima. No barrier was calculated, nor any decomposition of the ligands, and each gas is the one written molecule, though some would condense or form larger ones."], "values": [{"quantity": "energy to take up the last ligand", "definition": "[the surface with 1 CO on its Cd atom] + CO → [the surface with 2 CO on its Cd atom]", "eV": {"r²SCAN+rVV10": 1.86, "HSE06-D3(BJ)": 1.85, "rev-vdW-DF2": 1.71, "RPBE": 2.0, "ωB97M-V": 2.04, "r²SCAN+rVV10 on a finer k-mesh": 1.86}, "agreement": "The 4 methods with dispersion agree on the sign, and span 0.33 eV, or 18% of r²SCAN+rVV10's value. RPBE, without dispersion, has the same sign as r²SCAN+rVV10."}, {"quantity": "energy for the atom to leave with its ligands", "definition": "[the surface with 2 CO on its Cd atom] → [the surface without its Cd atom and 2 F] + CdF₂(CO)₂", "eV": {"r²SCAN+rVV10": 2.81, "HSE06-D3(BJ)": 2.32, "rev-vdW-DF2": 2.04, "RPBE": 0.3, "ωB97M-V": 2.62, "r²SCAN+rVV10 on a finer k-mesh": 2.81}, "agreement": "The 4 methods with dispersion agree on the sign, and span 0.77 eV, or 27% of r²SCAN+rVV10's value. RPBE, without dispersion, has the same sign as r²SCAN+rVV10."}, {"quantity": "energy for the atom to leave as its plain halide", "definition": "[the starting surface] → [the surface without its Cd atom and 2 F] + CdF₂", "eV": {"r²SCAN+rVV10": 4.79, "HSE06-D3(BJ)": 4.23, "rev-vdW-DF2": 3.79, "RPBE": 2.42, "ωB97M-V": 4.73, "r²SCAN+rVV10 on a finer k-mesh": 4.79}, "agreement": "The 4 methods with dispersion agree on the sign, and span 1.00 eV, or 21% of r²SCAN+rVV10's value. RPBE, without dispersion, has the same sign as r²SCAN+rVV10."}, {"quantity": "energy of the whole removal from this site", "definition": "[the starting surface] + 2 CO → [the surface without its Cd atom and 2 F] + CdF₂(CO)₂", "eV": {"r²SCAN+rVV10": 4.27, "HSE06-D3(BJ)": 3.82, "rev-vdW-DF2": 3.43, "RPBE": 2.3, "ωB97M-V": 4.34, "r²SCAN+rVV10 on a finer k-mesh": 4.27}, "agreement": "The 4 methods with dispersion agree on the sign, and span 0.91 eV, or 21% of r²SCAN+rVV10's value. RPBE, without dispersion, has the same sign as r²SCAN+rVV10."}, {"quantity": "energy of the whole removal from the bulk crystal", "definition": "[one Cd atom's share of the bulk crystal] + 2 CO → CdF₂(CO)₂", "eV": {"r²SCAN+rVV10": 2.79, "HSE06-D3(BJ)": 2.55, "rev-vdW-DF2": 2.18, "RPBE": 1.39, "ωB97M-V": 2.82}, "agreement": "The 4 methods with dispersion agree on the sign, and span 0.64 eV, or 23% of r²SCAN+rVV10's value. RPBE, without dispersion, has the same sign as r²SCAN+rVV10."}], "notes": ["In the search for the surface with 2 CO on its Cd atom, the learned potential met a form 2.99 eV below its own lowest, in which a ligand broke up or bonded to another atom than a metal's, and which DFT didn't calculate (DFT met a form 2.23 eV lower in which a ligand was no longer bonded to the reacting atom). That form was passed over, so the state may be metastable.", "In r²SCAN+rVV10 the last CO's uptake costs energy. Only forms that hold it on this Cd atom were counted, so that state may be a forced one, whose energy includes the cost of opening the site, or a lower form was missed. The bonds that tie the atom to the surface fall from 7 to 4."], "states": {"about": "All of these are r²SCAN+rVV10's, unless a key names another method. An atom's number is its place in the cell, and a bonded neighbour is any atom within about 1.3 times the sum of the covalent radii. A slab's gap and edges are those of the whole thin slab at its k-points, surface states and underside included, so they aren't the material's own. Where a molecule has no bound empty level, its LUMO is a state of its box. The dipole is the whole cell's, and is positive where its positive end is on top. Numbers differ from state to state. Positions are those of the reacting atom, its ligands and their bonded neighbours, or of the atoms around a vacancy, with the vacuum along +z.", "each": [{"state": "the starting surface", "formula": "Cd₃₆F₇₂", "bonded_neighbours_Å": {"Cd30": "F82 2.32, F85 2.32, F83 2.33, F94 2.33, F49 2.33, F80 2.33, F92 2.33"}, "bonds_that_tie_it_to_the_surface_Å": {"Cd30": [2.32, 2.32, 2.33, 2.33, 2.33, 2.33, 2.33]}, "bader_charges_e": {"Cd30": 1.53}, "gap_eV": {"r²SCAN+rVV10": 3.99, "HSE06-D3(BJ)": 5.39}, "band_edges_from_the_vacuum_eV": {"r²SCAN+rVV10": {"highest_filled": -8.62, "lowest_empty": -4.63}, "HSE06-D3(BJ)": {"highest_filled": -9.58, "lowest_empty": -4.19}}, "dipole_e_Å": 0.01, "positions_Å": "Cd30 3.29 5.69 13.00; F49 1.09 5.69 12.21; F80 3.29 5.69 10.67; F82 4.38 3.79 12.22; F83 4.38 7.59 12.22; F85 2.19 7.59 13.78; F92 2.18 3.79 13.78; F94 5.47 5.69 13.78"}, {"state": "the surface with 1 CO on its Cd atom", "formula": "Cd₃₆COF₇₂", "other_starts_relaxed_by_dft_lie_higher_by_eV": [0.0], "bonded_neighbours_Å": {"Cd30": "F82 2.29, F83 2.30, F49 2.30, F80 2.34, F94 2.44, F92 2.45, F85 2.47, C109 2.43"}, "bonds_that_tie_it_to_the_surface_Å": {"Cd30": [2.29, 2.3, 2.3, 2.34, 2.44, 2.45, 2.47]}, "ligands'_bonds_to_metal_atoms_Å": ["CO: C109–Cd30 2.43"], "rise_from_its_starting_place_Å": 0.04, "bader_charges_e": {"Cd30": 1.5, "C109": 1.24, "sum over the ligands": 0.07}, "gap_eV": {"r²SCAN+rVV10": 4.01, "HSE06-D3(BJ)": 5.41}, "dipole_e_Å": 0.15}, {"state": "the surface with 2 CO on its Cd atom", "formula": "Cd₃₆C₂O₂F₇₂", "other_starts_relaxed_by_dft_lie_higher_by_eV": [0.0, 0.23, 0.25], "bonded_neighbours_Å": {"Cd30": "F94 2.10, F85 2.23, F82 2.29, F83 2.34, C109 2.31, C111 2.44"}, "bonds_that_tie_it_to_the_surface_Å": {"Cd30": [2.1, 2.23, 2.29, 2.34]}, "ligands'_bonds_to_metal_atoms_Å": ["CO: C109–Cd30 2.31", "CO: C111–Cd30 2.44"], "rise_from_its_starting_place_Å": 1.43, "bader_charges_e": {"Cd30": 1.42, "C109": 1.27, "C111": 1.23, "sum over the ligands": 0.1}, "gap_eV": {"r²SCAN+rVV10": 3.68, "HSE06-D3(BJ)": 5.09}, "band_edges_from_the_vacuum_eV": {"r²SCAN+rVV10": {"highest_filled": -8.12, "lowest_empty": -4.44}, "HSE06-D3(BJ)": {"highest_filled": -9.11, "lowest_empty": -4.02}}, "dipole_e_Å": 0.11, "positions_Å": "Cd30 3.88 6.51 14.42; F82 5.37 4.77 14.31; F83 4.42 7.57 12.41; F85 2.16 7.89 14.09; F94 5.69 7.39 15.01; C109 3.39 4.82 12.92; O110 3.76 3.99 12.25; C111 2.55 5.36 16.12; O112 1.93 4.80 16.86"}, {"state": "CO", "formula": "CO", "bader_charges_e": {"C1": 1.21}}, {"state": "the surface without its Cd atom and 2 F", "formula": "Cd₃₅F₇₀", "other_starts_relaxed_by_dft_lie_higher_by_eV": [0.18, 0.27], "bonded_neighbours_Å": {"F79": "Cd29 2.22, Cd6 2.25, Cd28 2.25", "F82": "Cd30 2.22, Cd7 2.22, Cd29 2.38", "F48": "Cd24 2.19, Cd23 2.25, Cd6 2.33", "F81": "Cd34 2.19, Cd32 2.25, Cd28 2.33", "F90": "Cd32 2.18, Cd23 2.18", "Cd23": "F90 2.18, F48 2.25, F88 2.33, F73 2.34, F49 2.37, F78 2.39", "Cd32": "F90 2.18, F81 2.25, F93 2.33, F83 2.34, F80 2.37, F78 2.39", "Cd7": "F82 2.22, F44 2.24, F71 2.24, F86 2.27, F45 2.28, F91 2.31"}, "gap_eV": {"r²SCAN+rVV10": 3.49, "HSE06-D3(BJ)": 4.94}, "dipole_e_Å": 0.08, "positions_Å": "Cd7 3.45 9.62 12.95; Cd23 0.04 3.79 13.03; Cd32 3.27 1.93 13.03; F48 0.89 5.75 12.31; F79 3.29 5.69 10.60; F81 4.53 3.65 12.31; F82 4.47 7.74 12.34; F90 1.91 3.31 14.03"}, {"state": "CdF₂(CO)₂", "formula": "CdC₂O₂F₂", "bonded_neighbours_Å": {"Cd1": "F3 1.96, F2 1.96, C6 2.64, C4 2.64"}, "bader_charges_e": {"Cd1": 1.34, "F2": -0.7, "F3": -0.7, "C4": 1.2, "C6": 1.2}, "homo_lumo_gap_eV": {"r²SCAN+rVV10": 5.17, "HSE06-D3(BJ)": 6.68}, "positions_Å": "Cd1 7.81 9.03 7.83; F2 8.92 9.96 6.50; F3 6.47 8.11 8.92; C4 9.04 7.01 9.01; O5 9.06 6.09 9.65; C6 9.03 11.02 9.08; O7 9.69 11.92 9.11"}, {"state": "CdF₂", "formula": "CdF₂", "bonded_neighbours_Å": {"Cd1": "F3 1.92, F2 1.92"}, "bader_charges_e": {"Cd1": 1.34, "F3": -0.67}}]}, "run_times": ["r²SCAN+rVV10 relaxation in our DFT code, with the learned potential PET-MAD choosing the steps, 14 runs (105 to 112 atoms): 30 to 554 s each on 16 vCPUs (AMD EPYC, Intel Xeon).", "r²SCAN+rVV10 single point in our DFT code, with a search for lower electronic states, 19 runs (105 to 112 atoms): 50 to 537 s each on 16 vCPUs (AMD EPYC, Intel Xeon, Intel Xeon 6975P-C).", "search for low forms with the learned potential PET-MAD and D3(BJ), 7 runs (105 to 112 atoms): 1,081 to 3,688 s each on 16 vCPUs (AMD EPYC, Intel Xeon).", "search for low forms with the learned potential PET-MAD and D3(BJ) (108 atoms): 2,340 s on 32 vCPUs (AMD EPYC).", "rev-vdW-DF2 single point in our DFT code, with a search for lower electronic states, 5 runs (105 to 112 atoms): 38 to 129 s each on 16 vCPUs (AMD EPYC, AMD EPYC 9755, Intel Xeon 6975P-C).", "RPBE single point in our DFT code, with a search for lower electronic states, 5 runs (105 to 112 atoms): 29 to 82 s each on 16 vCPUs (AMD EPYC, Intel Xeon 6975P-C).", "HSE06-D3(BJ) single point in our DFT code, with a search for lower electronic states, 3 runs (105 to 108 atoms): 15 to 16 s each on one H200.", "ωB97M-V single point in our DFT code, with a search for lower electronic states, 3 runs (105 to 108 atoms): 32 to 40 s each on one H200.", "HSE06-D3(BJ) single point in our DFT code, with a search for lower electronic states, 2 runs (110 to 112 atoms): 19 to 20 s each on one H100.", "ωB97M-V single point in our DFT code, with a search for lower electronic states, 2 runs (110 to 112 atoms): 41 to 42 s each on one H100.", "search for a molecule's low forms with the learned potential OrbMol-v2, 3 runs (3 to 7 atoms): 7 to 15 s each on 8 vCPUs (AMD EPYC).", "r²SCAN+rVV10 relaxation of a molecule in our DFT code, with the learned potential OrbMol-v2 choosing the steps, 3 runs (2 to 7 atoms): 11 to 53 s each on 16 vCPUs (AMD EPYC).", "r²SCAN+rVV10 single point of a molecule in our DFT code, with a search for lower electronic states, 6 runs (2 to 7 atoms): 32 to 243 s each on 8 vCPUs (AMD EPYC, AMD EPYC 9755, Intel Xeon).", "rev-vdW-DF2 single point of a molecule in our DFT code, with a search for lower electronic states, 3 runs (2 to 7 atoms): 18 to 51 s each on 8 vCPUs (AMD EPYC, AMD EPYC 9755).", "RPBE single point of a molecule in our DFT code, with a search for lower electronic states, 3 runs (2 to 7 atoms): 9 to 21 s each on 8 vCPUs (AMD EPYC, AMD EPYC 9755).", "HSE06-D3(BJ) single point of a molecule in our DFT code, with a search for lower electronic states, 2 runs (2 to 3 atoms): 18 to 26 s each on 8 vCPUs (AMD EPYC).", "ωB97M-V single point of a molecule in our DFT code, with a search for lower electronic states, 2 runs (2 to 3 atoms): 61 to 92 s each on 8 vCPUs (AMD EPYC).", "HSE06-D3(BJ) single point of a molecule in our DFT code, with a search for lower electronic states (7 atoms): 51 s on 16 vCPUs (Intel Xeon 6975P-C).", "ωB97M-V single point of a molecule in our DFT code, with a search for lower electronic states (7 atoms): 169 s on 16 vCPUs (Intel Xeon 6975P-C).", "r²SCAN+rVV10 single point of the bulk crystal in our DFT code, with a search for lower electronic states (3 atoms): 3 s on 16 vCPUs (AMD EPYC).", "rev-vdW-DF2 single point of the bulk crystal in our DFT code, with a search for lower electronic states (3 atoms): 5 s on 16 vCPUs (AMD EPYC).", "RPBE single point of the bulk crystal in our DFT code, with a search for lower electronic states (3 atoms): 4 s on 16 vCPUs (AMD EPYC).", "HSE06-D3(BJ) single point of the bulk crystal in our DFT code, with a search for lower electronic states (3 atoms): 40 s on 16 vCPUs (AMD EPYC).", "ωB97M-V single point of the bulk crystal in our DFT code, with a search for lower electronic states (3 atoms): 17 s on one H200."]}